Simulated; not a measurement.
{"formula": "C17H13AgClN3O4S", "space_group": "P-1", "property": "orbital make-up of the electronic states", "method": {"name": "r²SCAN+rVV10, with Löwdin's projections of the states", "program": "our DFT code", "known_error": "In our tests on 61 crystals, our DFT code and VASP agreed within 0.05 eV on a centre and 1 point on a share nine times in ten, but another choice of orbitals often changes a share by 10 to 60% of itself, and typically moves a centre by 0.1 eV, or by 0.3 for an early metal's d and 0.7 for a metal's p."}, "notes": ["Our DFT code projects the states on free atoms' orbitals, made orthogonal by Löwdin's method, and our own script averages over energy, so counts and shares are approximate.", "A shell's centre is the mean energy of the middle 80% of its filled states, over all its element's atoms, and its marks are the means around their 10% and 90% points. Its count includes its share of the bonds, so a formally empty shell has one too.", "Energies are from the valence-band top, and states are counted down to −12 eV. A shell may have gaps between its marks, so its centre is a mean and needn't be a level. Weight in a distant band can pull a mark far out, and the centre too.", "The shares of the highest filled and the lowest empty state are means over any states that are degenerate with them. Those within 0.3 eV can differ, since a flatter band nearby can outweigh that state.", "The rest of the states lies in shells that aren't named, such as most elements' outer s, or in no orbital, as between the atoms. Most metals' empty p shells aren't projected on, so their neighbours' counts and shares take in part of that weight.", "The remaining notes are on the crystal's structure and ground state.", "r²SCAN+rVV10 puts Cu's and Ag's filled d levels too high, so such a compound's gap is typically 0.6 to 1.1 eV too narrow, and can close."], "caution": "Some of these results are doubtful; see the notes after them.", "structure": {"cell": {"a": 7.366, "b": 10.607, "c": 11.256, "alpha": 77.07, "beta": 71.21, "gamma": 77.96}, "sites": [["Ag", "2i", 0.0922, 0.0518, 0.0767], ["C", "2i", 0.0909, 0.0588, 0.6372], ["C", "2i", 0.154, 0.8348, 0.6898], ["C", "2i", 0.1813, 0.4266, 0.1796], ["C", "2i", 0.2043, 0.0557, 0.5129], ["C", "2i", 0.2074, 0.3846, 0.0658], ["C", "2i", 0.2474, 0.7287, 0.0334], ["C", "2i", 0.2672, 0.8228, 0.5671], ["C", "2i", 0.2932, 0.171, 0.8], ["C", "2i", 0.2971, 0.9357, 0.4756], ["C", "2i", 0.3412, 0.4256, 0.2213], ["C", "2i", 0.3926, 0.3388, 0.9958], ["C", "2i", 0.4094, 0.0304, 0.2449], ["C", "2i", 0.4247, 0.1757, 0.68], ["C", "2i", 0.4261, 0.9292, 0.346], ["C", "2i", 0.4466, 0.6669, 0.9626], ["C", "2i", 0.4582, 0.9751, 0.8735], ["C", "2i", 0.4741, 0.6206, 0.8509], ["O", "2i", 0.1106, 0.7322, 0.9886], ["O", "2i", 0.221, 0.3874, 0.4707], ["O", "2i", 0.2354, 0.7776, 0.129], ["O", "2i", 0.4816, 0.5109, 0.643], ["N", "2i", 0.0679, 0.9506, 0.7254], ["N", "2i", 0.1941, 0.6199, 0.3701], ["N", "2i", 0.3084, 0.0715, 0.8954], ["H", "2i", 0.0175, 0.1498, 0.67], ["H", "2i", 0.05, 0.6136, 0.4097], ["H", "2i", 0.0826, 0.386, 0.0341], ["H", "2i", 0.1302, 0.7504, 0.7641], ["H", "2i", 0.1686, 0.2462, 0.8225], ["H", "2i", 0.2246, 0.682, 0.2831], ["H", "2i", 0.2232, 0.1478, 0.4484], ["H", "2i", 0.2947, 0.1132, 0.2564], ["H", "2i", 0.3289, 0.726, 0.5445], ["H", "2i", 0.3503, 0.6188, 0.8201], ["H", "2i", 0.403, 0.2579, 0.6066], ["H", "2i", 0.4144, 0.3061, 0.907], ["H", "2i", 0.4695, 0.9001, 0.9544], ["S", "2i", 0.3237, 0.4773, 0.3654], ["Cl", "2i", 0.0529, 0.5203, 0.7349]], "relaxed_in": "r²SCAN+rVV10", "starting_structure": "a measured one from the Crystallography Open Database"}, "values": {"filled_shells": {"Ag 4d": {"electrons_per_atom": 9.8, "centre_eV": -2.24, "lower_mark_eV": -3.8, "upper_mark_eV": -0.8}, "C 2p": {"electrons_per_atom": 2.6, "centre_eV": -5.41, "lower_mark_eV": -9.5, "upper_mark_eV": -1.8}, "O 2p": {"electrons_per_atom": 4.8, "centre_eV": -3.55, "lower_mark_eV": -7.2, "upper_mark_eV": -0.9}, "N 2p": {"electrons_per_atom": 3.7, "centre_eV": -5.22, "lower_mark_eV": -9.4, "upper_mark_eV": -1.8}, "H 1s": {"electrons_per_atom": 0.6, "centre_eV": -6.59, "lower_mark_eV": -10.0, "upper_mark_eV": -3.9}, "S 3p": {"electrons_per_atom": 1.5, "centre_eV": -7.8, "lower_mark_eV": -9.7, "upper_mark_eV": -5.0}, "Cl 3p": {"electrons_per_atom": 5.0, "centre_eV": -3.81, "lower_mark_eV": -7.2, "upper_mark_eV": -1.8}}, "shares_within_0.3_eV_of_the_valence_band_top_percent": {"Ag 4d": 42, "O 2p": 22, "N 2p": 13, "C 2p": 9, "H 1s": 1, "the rest": 12}, "shares_within_0.3_eV_of_the_conduction_band_bottom_percent": {"C 2p": 67, "N 2p": 26, "Ag 4d": 1, "the rest": 5}, "shares_of_the_highest_filled_state_percent": {"Ag 4d": 46, "O 2p": 18, "N 2p": 16, "C 2p": 6, "H 1s": 1, "the rest": 13}, "shares_of_the_lowest_empty_state_percent": {"C 2p": 67, "N 2p": 25, "the rest": 6}}, "ground_state": {"method": "r²SCAN+rVV10", "program": "our DFT code", "energy_above_hull_meV_per_atom": 283, "magnetic_order": "none"}, "notes_on_the_results": {"notes": ["What a shell has below the lowest energy that is counted, as in the 2s bands of N, O and F, is left out, so its count can be short. That limit may run through a band here, so the marks and centres of H 1s may depend on it."]}, "run_times": {"this_property": ["Our DFT code, r²SCAN+rVV10 single point with density of states (80 atoms, 36 k-points, 288-point k-mesh for the density of states): 6.3 min on 16 vCPUs (AMD EPYC)."]}}